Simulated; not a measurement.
{"formula": "PbBi6O12", "space_group": "R-3", "property": "band gap", "method": {"name": "HSE06, without phonons or spin–orbit coupling", "program": "The DFT code, with its own PAW data", "known_error": "We have no test on such magnets, and in our tests on 44 magnetic insulators of 3d metals HSE06 missed the measured gap by 0.7 eV on average."}, "notes": ["Spin–orbit coupling, which is left out, may narrow or close this gap.", "In our tests on 266 insulators with bismuth, it took 0.45 eV off the gap in the median, and up to 1.7.", "HSE06 with spin–orbit coupling isn't set up here for magnets.", "The remaining notes are on the crystal's structure and ground state.", "Without a U, r²SCAN can turn an insulating oxide or halide with moments into a metal.", "r²SCAN can give a metal moments that are too large, or that the real one lacks, and can choose the wrong order."], "caution": "The crystal's structure or ground state is in some doubt; see the notes after the results.", "structure": {"cell": {"a": 10.296, "c": 9.598}, "sites": [["Pb", "3a", 0, 0, 0], ["Bi", "18f", 0.0456, 0.247, 0.6604], ["O", "18f", 0.0374, 0.2064, 0.3837], ["O", "18f", 0.041, 0.1984, 0.8837]], "relaxed_in": "r²SCAN", "starting_structure": "a calculated one from the Alexandria database"}, "values": {"band_gap_eV": 0.11, "gap_type": null, "least_direct_gap_eV": null, "band_gap_with_spin_orbit_eV": null, "sizes_of_the_largest_moments_within_atomic_spheres_μB": {"O": 0.19}}, "ground_state": {"method": "r²SCAN", "program": "dft", "energy_above_hull_meV_per_atom": 87, "band_gap_eV": 0.0, "band_gap_with_spin_orbit_eV": 0.0, "magnetic_order": "ferromagnetic", "kind_of_order_is_decided_in_this_method": false}, "notes_on_the_results": {"notes": ["By itself the majority spin has a gap of 2.95 eV, and the minority spin one of 0.11.", "The band edges were sought over the whole zone, but the least direct gap wasn't.", "HSE06's state is the lowest that the DFT code found in a search among other orbitals, spin states and valences, in the ground state's cell and magnetic order.", "It lies 0.8 meV per atom below the state that HSE06 reaches without a search, which has no gap.", "So the result hangs on a very small difference in energy.", "Its electrons have less symmetry than the structure, which wasn't relaxed in that state.", "A distortion would probably widen the gap.", "The search can miss a lower state, and doesn't try orders of the charges or orbitals that need a larger cell.", "The gap is from a k-mesh of 54 points, and is 8% narrower on one of 128.", "The remaining notes are on the crystal's structure and ground state.", "The magnetic order is undecided, since the lowest states are too close to rank with confidence.", "The ground state's Fermi level lies about 0.3 eV below a gap of about 1.9 eV, with 2 holes between them for every 19 atoms.", "By the formula's charges, its Bi has a partly filled s shell, so in the real crystal those ions may split into two valences, and have no moments. In our tests the lowest forms of BaBiO₃, SrBiO₃ and BiO₂ had two Bi sites and no moments."]}, "run_times": {"this_property": ["HSE06 single point (19 atoms, 54 k-points, spin-polarised): 2.0 min on 16 vCPUs (Intel Xeon).", "HSE06 search for a lower state of the electrons (19 atoms, 54 k-points, spin-polarised): 21 min on 16 vCPUs (Intel Xeon).", "HSE06 single point with a search for the band edges (19 atoms, 54 k-points, spin-polarised): 2.5 min on 16 vCPUs (Intel Xeon).", "HSE06 single point with a search for the band edges, on a denser k-mesh (19 atoms, 128 k-points, spin-polarised): 7.8 min on 16 vCPUs (Intel Xeon).", "Together these used 9.0 vCPU-hours."]}}